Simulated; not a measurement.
{"formula": "ThRuSi3", "space_group": "I4mm", "property": "electron–phonon coupling and superconductivity", "method": {"name": "Harmonic phonons and their coupling to the electrons by linear response in r²SCAN, without spin–orbit coupling, and then the isotropic Eliashberg equations, with an assumed μ* of 0.13, the conventional value (arXiv:cond-mat/9604124), which we take at the phonons' root mean square energy", "program": "dft", "known_error": "In our tests on 39 superconductors it gave 0.3 to 5.5 times the measured transition temperature, and typically 1.3 times, on 20 its λ was typically 1.5 times the value inferred from experiment, and a few metals that hardly superconduct, or don't, got transitions of up to 12 K."}, "notes": ["The mesh of phonons stands for a supercell 12 Å wide. The electrons' smearing of 0.4 eV, with which the phonons were calculated, can hide a weak charge-density wave. For the sums over the Fermi surface, the phonons and their coupling were interpolated onto a much denser mesh.", "Spin–orbit coupling is left out, which may matter with Th.", "A transition temperature of zero means that none was found down to 0.1 K.", "Our own script gets the gap at 0 K, which is Δ and not 2Δ, from the isotropic transition by Mitrović's fit, the coherence length from that gap, and the penetration depth from λ and the plasma energy, as means over directions for a crystal without defects."], "caution": "Some of these results are doubtful; see the notes after them.", "structure": {"cell": {"a": 4.228, "c": 9.903}, "sites": [["Th", "2a", 0, 0, 0], ["Ru", "2a", 0, 0, 0.3394], ["Si", "2a", 0, 0, 0.5766], ["Si", "4b", 0, 0.5, 0.232]], "relaxed_in": "r²SCAN", "starting_structure": "a calculated one from the Materials Project"}, "values": {"electron_phonon_coupling_lambda": 0.37, "lambda_by_the_element_that_moves": {"Th": 0.07, "Ru": 0.09, "Si": 0.21}, "three_lowest_branches_share_of_lambda_percent": 19, "most_strongly_coupled_share_of_the_zone_that_gives_half_of_lambda_percent": 40, "superconducting_temperature_K": 0.17, "superconducting_temperature_at_other_mu_star_K": {"0.10": 0.5, "0.16": 0}, "superconducting_temperature_anisotropic_K": 0.21, "superconducting_temperature_by_mcmillans_formula_K": 0.21, "superconducting_temperature_by_allen_and_dynes_formula_K": 0.21, "superconducting_gap_meV": 0.026, "london_penetration_depth_nm": 62, "coherence_length_nm": 3100, "sommerfeld_coefficient_with_phonon_enhancement_mJ_per_K2_per_mol_of_formula_units": 5.1, "states_of_both_spins_at_fermi_level_per_eV_per_atom": 0.32, "plasma_energy_eV": 3.7, "root_mean_square_fermi_speed_1e6_m_per_s": 0.54, "coupling_weighted_logarithmic_mean_phonon_energy_meV": 21, "coupling_weighted_root_mean_square_phonon_energy_meV": 26, "lambda_times_mean_square_phonon_energy_meV2": 260, "phonon_energy_below_which_half_of_lambda_lies_meV": 19, "highest_phonon_energy_meV": 53}, "ground_state": {"method": "r²SCAN", "program": "dft", "energy_above_hull_meV_per_atom": 0, "magnetic_order": "none"}, "notes_on_the_results": {"notes": ["The anisotropic transition temperature is from equations that let the gap vary over the Fermi surface, and follow the density of states away from the Fermi level. At a quarter of that temperature, the middle 90% of the states at the Fermi level have gaps of 0.024 to 0.041 meV, a spread of 60% of their mean. With a transition under 1 K, that spread is unsure, and isn't among the values.", "With an eighth of the points on the mesh for the Fermi surface, λ comes out within 1%, and the transition within 0.1 K. The full mesh's density of states is within 3% of the converged one. The phonons' own mesh wasn't refined. At q = (0.5, 0, 0.5) in the reciprocal axes of the cell that is given, where a distortion would double the primitive cell, the phonons are merely interpolated, so an instability there could be missed."]}, "run_times": {"this_property": ["r²SCAN single point, 2 runs (5 atoms): 4 s (128 k-points) and 16 s (972 k-points) on 4 vCPUs.", "r²SCAN relaxation (5 atoms, 512 k-points, 4 steps): 19 s on 4 vCPUs (Intel Xeon).", "r²SCAN DFPT electron–phonon coupling with its ground state, Boltzmann resistivity and Eliashberg equations (5 atoms, 432 k-points, 16-point q-mesh, 8,192-point fine k- and q-mesh): 23 min on 16 vCPUs (AMD EPYC).", "Together these used 6.3 vCPU-hours."]}}